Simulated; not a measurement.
{"title": "NH₃ forming from NH₂ and a neighbouring NH, on bare cubic TaN(100), distorted (after 3 HCl)", "sort": "an anion's removal by a neighbour's proton", "process": "chemical etching, by neutral molecules or atoms in a vacuum, with no ions, light or solvent", "equation": "*NH₂ + *NH → *N + NH₃(g)", "notation": "A star marks an atom that is bound to the rest of the solid, a dot a dangling bond, and (g) one molecule or atom in the gas.", "surface": "bare cubic TaN(100), distorted. The surface had already been through *Ta + *N + HCl(g) → *Ta–Cl + *N–H. Then came *Ta + *NH + HCl(g) → *Ta–Cl + *NH–H. Then came *Ta + *N + HCl(g) → *Ta–Cl + *N–H. Each earlier step gave the lowest such product that a search found, whatever its barrier. Their halogens were then tried in other places nearby, which gave the lower form from which the energies count. Paths were sought from the form before that move.", "series": [{"series": "An anion takes a neighbour's proton and leaves (the earlier steps: 3 × HCl)", "what_changes": "the surface and its site", "here": "bare cubic TaN(100), distorted; NH₂"}], "method": {"slab": "The slab was cut from the bulk crystal, with 3 atomic layers. The lowest is held at the bulk's places. The best arrangements from annealing with the learned potential PET-MAD-S were at most 0.01 eV lower in DFT. For this record DFT relaxed all but the 32 held atoms of the slab's 102 (Ta₄₈N₄₈H₃Cl₃), in a periodic cell of 12.41 by 12.41 Å at 90° (1.54 nm²) that is 20 Å high.", "dft": "Plane-wave PAW DFT, with a cutoff of 510 eV (around which the plane waves fade out), a 3×3 mesh of k-points centred on Γ, Gaussian smearing of 0.2 eV and a dipole correction. Each gas is one molecule in a box, at the same cutoff. Structures were converged on r²SCAN+rVV10's own forces, to 0.03 eV/Å unless a doubt says otherwise, by our optimiser, in which a learned potential only chooses the next point. Each energy is then a single point with a search for lower electronic states, magnetic ones included. The values in rev-vdW-DF2 and RPBE are such single points on r²SCAN+rVV10's structures, and not those methods' own minima or saddles. RPBE has no dispersion term, so can put a state that dispersion binds, as it does a large adsorbed molecule, far too high.", "search": "Paths were searched with the potential PET-MAD (PET-MAD-S 1.6, learned from r²SCAN without spin), with D3(BJ) added. From 1 choice of reacting atoms it relaxed 98 poses with the bonds half made, tried to climb from 4 of them to saddles, and drove the bonds from 10 other starts, and found 14 paths, repeats included. 4 of the lowest paths were then tried in DFT. The record gives the lowest, preferring those without side reactions. Each saddle has a negative curvature in DFT, and was followed down on both sides. A lower path, or another reaction altogether, may exist. Beside those counts, a second search from 24 new starts, with another learned potential, offered DFT two further paths. The path that is given came from it. The lowest product was also sought by a second search, from new starts.", "zero_point_terms": "They are harmonic, from the vibrations of 16 atoms at and around the reacting bonds, with all the others held.", "warnings": "The optimiser's points go through the program's interface for dynamics, which can warn of a trajectory's energy whenever the search jumps to an unrelated structure. A real change of electronic state at a given structure shows against its single point, and is then listed as a doubt."}, "known_errors": ["This sort of step hasn't been checked against measurements. Where 17 saddles from the same search were set against experiments, mostly for small molecules on silicon and metals, r²SCAN+rVV10's energy from the gas was off by 0.38 eV on average (70% of their mean size), and too low in 16. In a related check of 14 measured bonds of H, O, Cl and I atoms to metals, r²SCAN+rVV10 overbound by a mean 12% (28% in the four with a halogen), where RPBE erred by 5%.", "In a random 44 steps with a whole barrier, a harder search from another seed moved that by a mean 0.04 eV (3%), and lowered no highest saddle by over 0.05 eV, but in two it found only a barrier 0.3 or 0.5 eV (5 or 48%) higher. Of eight with a partial or stray path, it lowered one by 1.05 eV (75% of those barriers' mean). Of 11 with no barrier, it gave a saddle in one. ", "Energies are electronic ones, extrapolated to no smearing, with no zero-point, thermal or entropy terms and no spin–orbit coupling. They hold for this slab and coverage, and the slab's size wasn't varied for this case.", "A surface that earlier steps prepared may not be in its lowest form. "], "doubts": ["Real cubic TaN has vacancies. This perfect, thin slab distorts, which lifts one top N in four and lowers the energy by about 0.17 eV for each top Ta. That pattern is this cell's, not a measured one, and an adsorbate can change it.", "Some of these results are doubtful; see the notes after them."], "reacting_bonds": {"mechanism_searched": "A proton moves from NH to NH₂, which leaves as NH₃.", "site_and_mechanism": "directly", "bonds_to_form": ["N85–H102"], "bonds_to_break": ["N81–H102"], "bonds_free_to_break_or_stay": ["N85–Ta69", "N85–Ta70"]}, "outcome": "One saddle was found on the path. The step's largest rise is from the path's end to the products apart.", "values": [{"quantity": "barrier, for a later part of the step", "definition": "The energy of the saddle less that of the surface before the step. The path itself starts 0.18 eV above the latter, and no barrier between those two was calculated.", "eV": {"r²SCAN+rVV10": 1.03, "rev-vdW-DF2": 1.06, "RPBE": 1.01}, "agreement": "The slab's 2 methods with dispersion span 0.03 eV, or 3% of r²SCAN+rVV10's value.", "zero_point_term_to_add_eV": {"r²SCAN+rVV10": -0.15}}, {"quantity": "reverse barrier, for a part of the step", "definition": "The energy of the saddle less that of the path's end.", "eV": {"r²SCAN+rVV10": 1.38, "rev-vdW-DF2": 1.44, "RPBE": 1.32}, "agreement": "The slab's 2 methods with dispersion span 0.06 eV, or 4% of r²SCAN+rVV10's value.", "zero_point_term_to_add_eV": {"r²SCAN+rVV10": -0.17}}, {"quantity": "largest rise", "definition": "Each method's own largest rise from one state to a later one, between the reactants and the products, among the states that it calculated. In r²SCAN+rVV10 it's from the path's end to the products apart. In r²SCAN+rVV10 its surface after the step lies 0.71 eV above the lowest product found, so a better way to the gas may need up to that much less.", "eV": {"r²SCAN+rVV10": 2.05, "rev-vdW-DF2": 1.87, "RPBE": 1.23}, "agreement": "The slab's 2 methods with dispersion span 0.18 eV, or 9% of r²SCAN+rVV10's value.", "zero_point_term_to_add_eV": {"r²SCAN+rVV10": -0.13}}, {"quantity": "reaction energy", "definition": "The energy of the products apart less that of the surface before the step. It's negative where the step releases energy. The surface after was relaxed from this path's end, and may not be in its lowest form.", "eV": {"r²SCAN+rVV10": 1.7, "rev-vdW-DF2": 1.49, "RPBE": 0.92}, "agreement": "The slab's 2 methods with dispersion agree on the sign, and span 0.21 eV, or 12% of r²SCAN+rVV10's value. RPBE, without dispersion, has the same sign as r²SCAN+rVV10.", "zero_point_term_to_add_eV": {"r²SCAN+rVV10": -0.11}}, {"quantity": "reaction energy to the lowest product found", "definition": "The same equation's energy, to the lowest product of a separate search over sites and conformers, which a learned potential proposed and DFT relaxed. No path to that product was calculated. This case's series take this value. Its route or site: directly. In it Ta69 is bonded to N84, N53, N88, N81 and Cl97; Ta70 is bonded to N54, N86, N82, N81 and Cl97; N81 is bonded to Ta38, Ta65, Ta70, Ta66 and Ta69. The lowest product also has Ta38–N81, Ta65–Cl99, Ta69–Cl97, Ta70–Cl97 and Ta71–Cl101 formed, and Ta68–Cl101, Ta71–Cl99 and Ta73–Cl97 parted, which its energy includes.", "eV": {"r²SCAN+rVV10": 0.99, "rev-vdW-DF2": 0.87, "RPBE": 0.32}, "agreement": "The slab's 2 methods with dispersion agree on the sign, and span 0.12 eV, or 12% of r²SCAN+rVV10's value. RPBE, without dispersion, has the same sign as r²SCAN+rVV10."}, {"quantity": "reaction energy before anything leaves", "definition": "The energy of the path's end less that of the surface before the step.", "eV": {"r²SCAN+rVV10": -0.35, "rev-vdW-DF2": -0.38, "RPBE": -0.31}, "agreement": "The slab's 2 methods with dispersion agree on the sign, and span 0.03 eV, or 9% of r²SCAN+rVV10's value. RPBE, without dispersion, has the same sign as r²SCAN+rVV10.", "zero_point_term_to_add_eV": {"r²SCAN+rVV10": 0.02}}, {"quantity": "desorption energy of what leaves", "definition": "The energy of the products apart less that of the path's end. It includes the surface's relaxation afterwards, and no barrier to it was searched for. In r²SCAN+rVV10 its surface after the step lies 0.71 eV above the lowest product found, so a better way to the gas may need up to that much less.", "eV": {"r²SCAN+rVV10": 2.05, "rev-vdW-DF2": 1.87, "RPBE": 1.23}, "agreement": "The slab's 2 methods with dispersion agree on the sign, and span 0.18 eV, or 9% of r²SCAN+rVV10's value. RPBE, without dispersion, has the same sign as r²SCAN+rVV10.", "zero_point_term_to_add_eV": {"r²SCAN+rVV10": -0.13}}], "notes": ["rev-vdW-DF2's values are less sure, since the program warned of the saddle and the path's end (density in vacuum).", "In rev-vdW-DF2 the atoms' moments differ much from r²SCAN+rVV10's in the surface before the step, the saddle, the path's end and the surface after the step.", "RPBE's values are less sure, since the program warned of the surface before the step, the saddle and the path's end (density in vacuum).", "In RPBE the atoms' moments differ much from r²SCAN+rVV10's in the surface before the step, the saddle, the path's end and the surface after the step."], "states": {"about": "All of these are r²SCAN+rVV10's, unless a key names another method. An atom's number is its place in the cell, and a bonded neighbour is any atom within about 1.3 times the sum of the covalent radii, which at a saddle can be a mere contact. Energies count from the surface before the step, with any arriving gas far away. An imaginary wavenumber is from DFT's curvature along a direction that the optimiser's model gave, so its size is a lower limit. Stiff vibrations are the harmonic ones above 1300 cm⁻¹, of the atoms around the reacting bonds alone. Atoms' moments are Hirshfeld's. Where a molecule has no bound empty level, its LUMO is a state of its box. A d band's centre is taken from 10 eV below the Fermi level to 5 eV above. The dipole is the whole cell's, and is positive where its positive end is on top.", "in_order": [{"state": "the surface before the step", "is": "a minimum", "energy_eV": 0.0, "lengths_Å": {"N85–H102": 2.5, "N81–H102": 1.03, "N85–Ta69": 2.22, "N85–Ta70": 2.19}, "stiff_vibrations_per_cm": [1579, 3267, 3406, 3473], "bonded_neighbours_Å": {"Ta69": "N84 2.11, N53 2.20, N85 2.22, N81 2.34, N88 2.38", "Ta70": "N82 2.12, N54 2.16, N85 2.19, N81 2.36, N86 2.38", "N81": "H102 1.03, Ta66 2.19, Ta65 2.19, Ta69 2.34, Ta70 2.36", "N85": "H100 1.02, H98 1.02, Ta70 2.19, Ta69 2.22", "H102": "N81 1.03"}, "bader_charges_e": {"Ta69": 1.67, "Ta70": 1.71, "N81": -1.49, "N85": -1.35, "H102": 0.33}, "moments_muB": {"cell": -1.3, "Ta69": -0.02, "Ta70": -0.05, "N81": 0.0, "N85": 0.0, "H102": 0.0}, "work_function_eV": 4.28, "d_band_centres_from_the_fermi_level_eV": {"Ta69": 0.19, "Ta70": 0.19}, "cell's_moment_by_method_muB": {"r²SCAN+rVV10": 1.3, "rev-vdW-DF2": 0.0, "RPBE": 0.7}, "dipole_e_Å": -0.42}, {"state": "the path's start", "is": "a minimum", "energy_eV": 0.18, "lengths_Å": {"N85–H102": 2.53, "N81–H102": 1.03, "N85–Ta69": 3.87, "N85–Ta70": 1.95}, "other_bonds_since_the_reactants": "Ta66–Cl101 and Ta74–Cl99 formed, and Ta36–N95, Ta68–Cl101 and Ta71–Cl99 parted"}, {"state": "the saddle", "is": "a saddle", "energy_eV": 1.03, "lengths_Å": {"N85–H102": 1.42, "N81–H102": 1.23, "N85–Ta69": 3.65, "N85–Ta70": 2.1}, "angles_deg": {"N81–H102–N85": 139, "Ta69–N85–H102": 43, "Ta70–N85–H102": 81}, "imaginary_wavenumber_per_cm": 1393, "stiff_vibrations_per_cm": [1341, 1489, 1556, 3447, 3543], "bonded_neighbours_Å": {"Ta69": "N81 2.14, N53 2.15, N88 2.20, N84 2.21", "Ta70": "N85 2.10, N82 2.19, N86 2.23, N81 2.38, N54 2.38", "N81": "H102 1.23, Ta65 2.14, Ta69 2.14, Ta66 2.33, Ta70 2.38", "N85": "H98 1.01, H100 1.02, Ta70 2.10", "H102": "N81 1.23"}, "bader_charges_e": {"Ta69": 1.55, "Ta70": 1.7, "N81": -1.61, "N85": -1.29, "H102": 0.49}, "moments_muB": {"cell": -0.84, "Ta69": 0.0, "Ta70": 0.0, "N81": 0.0, "N85": 0.0, "H102": 0.0}, "work_function_eV": 4.31, "dipole_e_Å": -0.55, "other_bonds_since_the_reactants": "Ta66–Cl101 and Ta74–Cl99 formed, and Ta36–N95, Ta68–Cl101 and Ta71–Cl99 parted"}, {"state": "the path's end", "is": "a minimum", "energy_eV": -0.35, "lengths_Å": {"N85–H102": 1.02, "N81–H102": 2.83, "N85–Ta69": 3.87, "N85–Ta70": 2.23}, "stiff_vibrations_per_cm": [1605, 1630, 3294, 3457, 3525], "bonded_neighbours_Å": {"Ta69": "N53 2.09, N81 2.15, N88 2.16, N84 2.21", "Ta70": "N86 2.23, N85 2.23, N81 2.24, N82 2.26, N54 2.26", "N81": "Ta69 2.15, Ta66 2.17, Ta65 2.19, Ta70 2.24, Ta38 2.30", "N85": "H102 1.02, H98 1.02, H100 1.03, Ta70 2.23", "H102": "N85 1.02"}, "bader_charges_e": {"Ta69": 1.59, "Ta70": 1.65, "N81": -1.78, "N85": -1.19, "H102": 0.41}, "moments_muB": {"cell": -1.87, "Ta69": -0.06, "Ta70": 0.0, "N81": 0.0, "N85": 0.0, "H102": 0.0}, "work_function_eV": 4.08, "dipole_e_Å": -0.3, "other_bonds_since_the_reactants": "Ta38–N81, Ta66–Cl101 and Ta74–Cl99 formed, and Ta36–N95, Ta68–Cl101 and Ta71–Cl99 parted"}, {"state": "the surface after the step", "is": "a minimum", "bonded_neighbours_Å": {"Ta69": "N53 2.08, N81 2.15, N88 2.16, N84 2.23", "Ta70": "N54 2.13, N86 2.20, N81 2.20, N82 2.24", "N81": "Ta69 2.15, Ta66 2.19, Ta70 2.20, Ta65 2.22, Ta38 2.30"}, "bader_charges_e": {"Ta69": 1.63, "Ta70": 1.52, "N81": -1.78}, "moments_muB": {"cell": -1.77, "Ta69": -0.06, "Ta70": -0.02, "N81": 0.0}, "work_function_eV": 4.45, "cell's_moment_by_method_muB": {"r²SCAN+rVV10": 1.8, "rev-vdW-DF2": 0.0, "RPBE": 0.9}, "dipole_e_Å": -0.62, "other_bonds_since_the_reactants": "Ta38–N81, Ta66–Cl101 and Ta74–Cl99 formed, and Ta36–N95, Ta68–Cl101 and Ta71–Cl99 parted"}, {"state": "the leaving gas", "is": "a molecule of NH₃", "lengths_Å": {"N85–H102": 1.01}, "stiff_vibrations_per_cm": [1669, 1669, 3474, 3591, 3592], "bonded_neighbours_Å": {"N85": "H98 1.01, H102 1.01, H100 1.01", "H102": "N85 1.01"}, "bader_charges_e": {"N85": -1.05, "H102": 0.35}, "homo_lumo_gap_eV": {"r²SCAN+rVV10": 6.23}}]}, "structures": {"about": "Positions in Å of the reacting groups and the atoms that hold them, with the vacuum along +z. The minima and saddles are r²SCAN+rVV10's. The slab is periodic in its plane, so two bonded atoms may be printed a cell apart.", "the path's start": "Ta38 6.19 6.24 8.23; N53 7.82 4.61 8.08; N54 7.77 7.80 8.08; Ta65 4.70 4.71 10.22; Ta66 4.79 7.63 10.44; Ta69 7.60 4.61 10.22; Ta70 7.64 7.72 10.56; N81 6.20 5.97 11.22; N82 6.18 9.34 10.29; N84 6.12 2.98 10.45; N85 7.93 7.72 12.49; N86 9.24 9.33 10.44; N88 9.18 3.11 10.45; H98 7.31 7.35 13.21; H100 8.76 8.13 12.91; H102 6.16 5.92 12.25", "the saddle": "Ta38 6.19 6.24 8.19; N53 7.82 4.60 8.07; N54 7.80 7.81 8.07; Ta65 4.72 4.73 10.23; Ta66 4.76 7.64 10.42; Ta69 7.60 4.62 10.22; Ta70 7.66 7.73 10.44; N81 6.22 5.97 11.13; N82 6.19 9.36 10.32; N84 6.13 2.98 10.42; N85 7.65 7.44 12.52; N86 9.23 9.31 10.46; N88 9.18 3.10 10.46; H98 7.14 8.09 13.11; H100 8.54 7.22 12.97; H102 6.75 6.41 12.15", "the path's end": "Ta38 6.26 6.31 8.21; N53 7.76 4.58 8.10; N54 7.83 7.88 8.06; Ta65 4.64 4.54 10.17; Ta66 4.73 7.74 10.33; Ta69 7.61 4.56 10.19; Ta70 7.72 7.70 10.30; N81 6.15 6.10 10.50; N82 6.21 9.37 10.37; N84 6.12 2.96 10.53; N85 7.79 7.63 12.53; N86 9.25 9.31 10.47; N88 9.17 3.09 10.49; H98 7.14 8.30 12.94; H100 8.74 7.82 12.86; H102 7.51 6.73 12.90"}, "notes_on_the_results": {"doubts": ["The search met a form of the surface 0.31 eV below the one that it began from, and energies count from the lower. A state that doesn't share that form may be too high by about as much.", "The program warned of the electronic state or energy of the lowest product (changed order, unconfirmed state).", "The program warned of the lowest product in RPBE (density in vacuum).", "By the path's start, Ta36–N95 parted too. The equation doesn't show that, and the energies include it.", "By the path's start N85, Cl99 and Cl101 have already moved by over 1 Å, with Ta66–Cl101 and Ta74–Cl99 formed, and Ta68–Cl101, Ta69–N85 and Ta71–Cl99 parted. No saddle was located for that, and one may lie higher.", "The program warned of the electronic state or energy of the path's start (density in vacuum, unconfirmed state).", "The program warned of the electronic state or energy of the saddle (density in vacuum)."]}, "run_times": ["search for the lowest product with the learned potential PET-MAD and D3(BJ), 4 runs (98 to 102 atoms): 210 to 360 s each on 16 vCPUs (AMD EPYC).", "r²SCAN+rVV10 relaxation, with the learned potential PET-MAD choosing the steps (96 atoms): 304 s on 16 vCPUs (AMD EPYC).", "r²SCAN+rVV10 single point, with a search for lower electronic states (96 atoms): 5,437 s on 16 vCPUs (AMD EPYC).", "r²SCAN+rVV10 relaxation of a molecule in the DFT code, with the learned potential PET-MAD choosing the steps, 3 runs (2 to 4 atoms): 11 to 21 s each on 8 vCPUs (AMD EPYC).", "r²SCAN+rVV10 single point of a molecule in the DFT code, with a search for lower electronic states, 3 runs (2 to 4 atoms): 14 to 21 s each on 8 vCPUs (AMD EPYC, AMD EPYC 9755).", "r²SCAN+rVV10 relaxation, with the learned potential PET-MAD choosing the steps, 14 runs (98 to 102 atoms): 949 to 11,046 s each on 32 vCPUs (AMD EPYC, AMD EPYC 9755, Intel Xeon, Intel Xeon 6975P-C).", "r²SCAN+rVV10 single point, with a search for lower electronic states, 17 runs (98 to 102 atoms): 1,326 to 4,329 s each on 32 vCPUs (AMD EPYC, AMD EPYC 9755, Intel Xeon, Intel Xeon 6975P-C).", "relaxations with the learned potential PET-MAD and D3(BJ), 3 runs (98 to 102 atoms): 344 to 554 s each on 8 vCPUs (AMD EPYC).", "search for the step's paths with the learned potential PET-MAD and D3(BJ) (102 atoms): 698 s on 16 vCPUs (AMD EPYC).", "starts for a second search with the learned potential PET-MAD and D3(BJ) (102 atoms): 380 s on 8 vCPUs (AMD EPYC).", "searches for saddles and their ends with a learned potential, and not DFT (102 atoms): 32 s on one shared H100.", "single points on a second search's paths with the learned potential PET-MAD and D3(BJ) (102 atoms): 121 s on 4 vCPUs (AMD EPYC).", "r²SCAN+rVV10 search for saddles and their ends in the DFT code, with the learned potential PET-MAD choosing the steps (102 atoms): 38,958 s on 32 vCPUs (Intel Xeon).", "first guesses at the step's saddles with the learned potential PET-MAD and D3(BJ) (102 atoms): 237 s on 16 vCPUs (AMD EPYC).", "relaxations with a learned potential, and not DFT (98 atoms): 12 s on one shared H100.", "checks of the proposed structures with the learned potential PET-MAD and D3(BJ) (102 atoms): 69 s on 8 vCPUs (Intel Xeon).", "rev-vdW-DF2 single point, with a search for lower electronic states, 2 runs (98 to 102 atoms): 472 to 485 s each on 32 vCPUs (AMD EPYC).", "RPBE single point, with a search for lower electronic states, 2 runs (98 to 102 atoms): 928 to 1,482 s each on 32 vCPUs (AMD EPYC, AMD EPYC 9755).", "rev-vdW-DF2 single point of a molecule in the DFT code, with a search for lower electronic states (4 atoms): 12 s on 8 vCPUs (AMD EPYC).", "RPBE single point of a molecule in the DFT code, with a search for lower electronic states (4 atoms): 9 s on 8 vCPUs (AMD EPYC).", "rev-vdW-DF2 single points on 3 structures in the DFT code, with a search for lower electronic states (102 atoms): 1,341 s on 32 vCPUs (AMD EPYC).", "RPBE single points on 3 structures in the DFT code, with a search for lower electronic states (102 atoms): 3,063 s on 32 vCPUs (AMD EPYC).", "r²SCAN+rVV10 force constants by finite differences in the DFT code, 4 runs (98 to 102 atoms): 8,325 to 11,619 s each on 32 vCPUs (AMD EPYC, Intel Xeon).", "r²SCAN+rVV10 force constants by finite differences in the DFT code (4 atoms): 50 s on 8 vCPUs (AMD EPYC)."]}